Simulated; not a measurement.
{"formula": "Pb5Ge3O11", "space_group": "P3", "property": "relaxed structure and ground state", "method": {"name": "rVV10", "program": "VASP 6.6.1", "in_general": "The crystal is relaxed with density functional theory in VASP, a plane-wave PAW code, using rVV10, a nonlocal van der Waals functional, with spin. DFT starts from a learned potential's guess (PET-MAD or PET-OMat) where that lies near the starting structure, and from the starting structure too where the guess goes far. A few collinear magnetic orders are tried wherever a moment survives, and the relaxation keeps the starting symmetry unless such an order lowers it. All this is at 0 K, for perfectly ordered crystals, without zero-point energy, spin–orbit coupling or a Hubbard U. VASP gives the energies, forces and stresses, and our own optimiser moves the atoms and the cell, with the stress corrected for the finite cutoff.", "caveats": ["Spin–orbit coupling, which is left out, may narrow this gap. In our tests on 186 insulators with lead, pooled over methods from PBE and r²SCAN to hybrids and G₀W₀, it took 0.3 eV off the gap in the median, and up to 1.4."]}, "structure": {"cell": {"a": 10.349, "c": 10.835}, "sites": [["Pb", "1a", 0, 0, 0], ["Pb", "1a", 0, 0, 0.329], ["Pb", "1a", 0, 0, 0.6572], ["Pb", "1b", "1/3", "2/3", 0.3263], ["Pb", "1b", "1/3", "2/3", 0.6641], ["Pb", "1b", "1/3", "2/3", 0.9923], ["Pb", "3d", 0.3962, 0.0689, 0.5107], ["Pb", "3d", 0.4089, 0.0808, 0.1494], ["Pb", "3d", 0.413, 0.3369, 0.8407], ["Ge", "3d", 0.0551, 0.7118, 0.1735], ["Ge", "3d", 0.0484, 0.3244, 0.8332], ["Ge", "3d", 0.0577, 0.705, 0.4784], ["O", "3d", 0.0199, 0.6133, 0.3243], ["O", "3d", 0.0796, 0.8374, 0.8608], ["O", "3d", 0.1496, 0.524, 0.8294], ["O", "3d", 0.1759, 0.4303, 0.1639], ["O", "3d", 0.1794, 0.1573, 0.4906], ["O", "3d", 0.1916, 0.1458, 0.1663], ["O", "3d", 0.1919, 0.4512, 0.4843], ["O", "3d", 0.2952, 0.0581, 0.6971], ["O", "3d", 0.3546, 0.0961, 0.9485], ["O", "3d", 0.4335, 0.4215, 0.0614], ["O", "3d", 0.4392, 0.4234, 0.591]], "relaxed_in": "rVV10", "starting_structure": "a measured one from the Crystallography Open Database", "before_relaxation": {"space_group": "P3", "cell": {"a": 10.229, "c": 10.663}, "sites": [["Pb", "1a", 0, 0, 0], ["Pb", "1a", 0, 0, 0.3237], ["Pb", "1a", 0, 0, 0.6526], ["Pb", "1b", "1/3", "2/3", 0.3255], ["Pb", "1b", "1/3", "2/3", 0.6631], ["Pb", "1b", "1/3", "2/3", 0.9866], ["Pb", "3d", 0.3967, 0.0619, 0.5056], ["Pb", "3d", 0.4098, 0.0801, 0.1395], ["Pb", "3d", 0.4155, 0.3394, 0.8396], ["Ge", "3d", 0.0526, 0.715, 0.1665], ["Ge", "3d", 0.0536, 0.3258, 0.8255], ["Ge", "3d", 0.0627, 0.7098, 0.4707], ["O", "3d", 0.0218, 0.6218, 0.3171], ["O", "3d", 0.0808, 0.8297, 0.8602], ["O", "3d", 0.1507, 0.5223, 0.8276], ["O", "3d", 0.1659, 0.4175, 0.1643], ["O", "3d", 0.1685, 0.1623, 0.491], ["O", "3d", 0.1873, 0.1429, 0.1617], ["O", "3d", 0.1933, 0.4562, 0.4816], ["O", "3d", 0.2938, 0.0454, 0.6898], ["O", "3d", 0.3482, 0.0913, 0.9431], ["O", "3d", 0.425, 0.4213, 0.0585], ["O", "3d", 0.4408, 0.4292, 0.5841]]}}, "values": {"volume_Å3_per_atom": 17.63, "density_g_per_cm3": 7.09, "formation_energy_eV_per_atom": -1.532, "band_gap_eV": 2.16, "least_direct_gap_eV": 2.23, "magnetic_order": "none"}, "measured": ["Measured at 298 K: a = 10.229 Å and c = 10.663 Å (Baikie et al., Acta Crystallographica B, 2010; COD 2104666). The relaxed volume is 4.0% larger. In the measured cell, the relaxed fractional coordinates put every atom within 0.16 Å of its measured place."], "notes_on_the_results": {"notes": ["Relaxed Pb₅Ge₃O₁₁: space group P3, 57 atoms in the primitive cell, 17.63 Å³ per atom, 7.09 g/cm³", "Neighbours: Pb1 and Pb5 have 6 O at 2.49 to 2.77 Å [more O from 3.31 Å]. Pb2 has 6 O (3 at 2.48 and 3 at 2.51 Å) [PbO₆ trigonal prism]. Pb3 and Pb6 have 6 O (3 at 2.47 to 2.52 and 3 at 2.84 to 2.85 Å) [more O from 3.12 Å]. Pb4 has 9 O (3 at 2.60, 3 at 2.78 and 3 at 3.01 Å). Pb7 has 4 O (1 at 2.25, 2 at 2.36 and 1 at 2.82 Å) [PbO₄, all to one side, with angles of 70 to 162°; 1 more O at 3.31 Å]. Pb8 has 4 O at 2.27 to 2.66 Å [PbO₄, all to one side, with angles of 77 to 160°]. Pb9 has 6 O at 2.28 to 2.95 Å [1 more O at 3.50 Å]. Ge1, Ge2 and Ge3 have 4 O at 1.77 to 1.86 Å [GeO₄ tetrahedron, angles 101 to 116°]. O1 has 2 Ge at 1.86 Å (125° apart) and 1 Pb at 3.01 Å. O2 and O11 have 1 Ge at 1.78 to 1.79 Å and 2 Pb (1 at 2.28 to 2.36 and 1 at 2.68 to 2.82 Å). O3, O6 and O7 have 1 Ge at 1.77 to 1.81 Å and 3 Pb at 2.36 to 2.77 Å. O4 and O8 have 1 Ge at 1.79 Å and 3 Pb (1 at 2.25 to 2.32 and 2 at 2.78 to 2.95 Å). O5 has 1 Ge at 1.77 Å and 3 Pb (1 at 2.48, 1 at 2.52 and 1 at 2.82 Å). O9 and O10 have 1 Ge at 1.78 to 1.80 Å and 2 Pb at 2.27 to 2.54 Å. The shortest Ge–Ge distance is 3.30 Å, Pb–Ge 3.46 Å and Pb–Pb 3.56 Å.", "Formation energy: −1.532 eV per atom, from fcc Pb (space group Fm-3m), Ge (space group Fd-3m) and O₂ molecules.", "Magnetism: no moments survive from a start with parallel spins.", "Band gap (rVV10): 2.16 eV, indirect, from A to L. The least direct gap is 2.23 eV, at L. Spin–orbit coupling, which is left out, may narrow this gap. In our tests on 186 insulators with lead, pooled over methods from PBE and r²SCAN to hybrids and G₀W₀, it took 0.3 eV off the gap in the median, and up to 1.4."]}, "run_times": {"this_calculation": ["The learned potential PET-MAD, first guess at the structure, which DFT may not use (57 atoms): 19 s on 4 vCPUs (Intel Xeon).", "VASP, rVV10 single point (57 atoms, 9 k-points, spin-polarised, light settings): 14 min on 32 vCPUs (Intel Xeon).", "The learned potential PET-OMat, finite-difference Hessian to precondition DFT's relaxation, 3 runs (57 atoms): 17 to 25 s each on 4 vCPUs, summing to 63 s.", "VASP, rVV10 relaxation, 3 runs (57 atoms): from 23 min (9 k-points, 3 steps) to 54 min (3×3×3 k-mesh, 3 steps) on 32 vCPUs (Intel Xeon), summing to 1.9 h.", "VASP, rVV10 single point with band energies (57 atoms, 12 k-points, bands at 41 k-points): 56 min on 32 vCPUs (AMD EPYC).", "Together these used 97 vCPU-hours."]}}